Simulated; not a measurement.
{"formula": "TlSc3N2", "space_group": "P6_3/mmc", "property": "plasma frequency and Fermi velocity", "method": {"name": "r²SCAN", "program": "The DFT code and BoltzTraP2 26.3.1", "known_error": "In our tests on 28 metals, its plasma frequencies missed the measured ones by 13% in the median and were mostly too high, most of all in the magnets Fe and FeSn, at 1.7 and 2.6 times the measured."}, "notes": ["BoltzTraP2 interpolated the bands from 11210 irreducible k-points. The sums over the Fermi surface are at 300 K, without spin–orbit coupling. The plasma frequency is Drude's, unscreened. All electrons are taken to have one mean free path λ, which isn't calculated. Correlations that make electrons heavier are left out."], "values": {"plasma_frequency_eV": 4.14, "rms_fermi_velocity_1e5_m_per_s": 5.68, "resistivity_times_mean_free_path_1e-16_ohm_m2": 17.1, "lowest_plasma_frequency_eV": 1.03, "highest_plasma_frequency_eV": 5.02, "resistivity_times_mean_free_path_along_best_axis_1e-16_ohm_m2": 11.7, "resistivity_times_mean_free_path_along_worst_axis_1e-16_ohm_m2": 231}, "structure": {"cell": {"a": 3.253, "c": 19.929}, "sites": [["Tl", "2b", 0, 0, 0.25], ["Sc", "2a", 0, 0, 0], ["Sc", "4f", "1/3", "2/3", 0.1237], ["N", "4f", "1/3", "2/3", 0.5671]], "relaxed_in": "r²SCAN", "starting_structure": "a calculated one from the Open Quantum Materials Database"}, "ground_state": {"method": "r²SCAN", "program": "dft", "energy_above_hull_meV_per_atom": 1, "magnetic_order": "none"}, "notes_on_the_results": {"notes": ["The plasma frequency is 5.02 eV in the ab plane and 1.03 along c, with a root mean square of 4.14. On their own k-mesh, these sums have 0.31 states per eV and atom at the Fermi level.", "The resistivity times λ is 11.7 × 10⁻¹⁶ Ω m² in the ab plane and 231 along c, with a harmonic mean of 17.1."]}, "run_times": {"this_property": ["r²SCAN single point with band energies (12 atoms, 288 k-points, bands at 48 k-points): 22 s on 4 vCPUs (Intel Xeon).", "r²SCAN single point with band energies, 18 runs (12 atoms, 288 k-points): from 14 s (bands at 132 k-points) to 72 s (bands at 1,868 k-points) on 16 vCPUs, summing to 11 min.", "BoltzTraP2, band interpolation and Boltzmann transport, 5 runs (12 atoms, 4 bands): from 5 s (48 irreducible k-points) to 25 s (1,740 irreducible k-points) on 4 vCPUs (Intel Xeon), summing to 49 s.", "BoltzTraP2, band interpolation and Boltzmann transport, 2 runs (12 atoms, 4 bands): 1.8 min (4,018 irreducible k-points) and 13 min (11,210 irreducible k-points) on 32 vCPUs (AMD EPYC).", "Together these used 11 vCPU-hours."]}}